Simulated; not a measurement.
{"series": "the passivants of one O vacancy (at O214, a vacancy of O) in a stack of amorphous Al₂O₃ on amorphous In₃GaZn₂O₈, by the passivant", "what_changes": "the passivant", "about": "These values are gathered from the members' own records, and the series may have further members that aren't given here. A pair of members is compared in the methods that have both. The methods disagree on it if two put it in opposite orders, each by more than any stated margin, and it's otherwise too close to tell if one is within that margin. Signs are counted likewise. A percentage is null where the mean size is within the margin. Agreement between methods doesn't show that they're right.", "quantities": [{"quantity": "the binding energy against the free atoms or radicals, in eV, with the Fermi level at mid-gap in amorphous In₃GaZn₂O₈", "methods_and_checks": ["Plane-wave PAW DFT, with waves that fade out about a cutoff of 510 eV and end at 561, the one k-point (¼, ¼, ¼) and 0.01 eV of Gaussian smearing. The meta-GGA r²SCAN and the screened hybrid HSE06 each relaxed all the atoms, at a fixed lattice. The learned potential PET-MAD proposed the forms. Each defect is in its lowest held charge, and a group such as OH is whole unless a note says otherwise. A layer's band edges are calculated apart, in the same functional on a k-mesh, and lined up by the potential at its inner atoms. They are the bulk material's, and lack a thin layer's confinement, though a monolayer's are those of the lone sheet. A crystal's have r²SCAN's shift from spin–orbit coupling, which nothing else has, and a glass's lie in the tails of its bands. Against 10 measured activation energies of H₂'s reaction with dangling bonds and of the H's loss, with zero-point terms, HSE06 was 0.35 eV off on average (16% of their size). That missed our marks, but beat predicting no change between like cases. The others' mean misses were: HISS 0.36 eV (17%), r²SCAN 0.39 eV (18%). At the Si and Ge of a channel, its barriers counted from H₂ in the gas were on average 0.33 eV too low (21%), and its energies to free an H atom 0.48 eV too high (18%). Some of the measured barriers count from H₂ dissolved in the oxide, which could move that first error by 0.1 eV (6%) either way. Those are all in Si, SiGe, SiC or SiO₂, and no other material's, passivant's or step's energy was checked. r²SCAN's anharmonic X–H stretches were on average 2.6% from 12 measured ones, some of them on free surfaces. That failed our check, as it did no better between like cases than predicting no change. Against 10 measured levels of dangling bonds at Si and SiC under SiO₂, HSE06 was 0.58 eV off on average (28% of the gap). That failed our check, as it did no better between like cases than predicting no change. On Si its +1/0 levels were on average 0.31 eV too low (28%), and its 0/−1 levels 0.13 eV too high (12%). On SiC those of a C adatom over a second-layer C, which may not be the measured centre, were 2.01 eV too high (62%). Against 46 measured levels of main-group defects in bulk crystals, placed in the middle of such stacks' channels, HSE06 gave a value for 43, and was 0.13 eV off on average (7% of the gap). That missed our marks, but beat predicting no change between like cases. Against 24 measured levels of transition metals placed likewise, HSE06 was 0.18 eV off on average (13% of the gap). That passed our check. Against 9 measured levels in insulators, which are less surely assigned, HSE06 gave a value for 7, and was 0.54 eV off on average (8% of the insulator's calculated gap), mostly too low. That missed our marks, but beat predicting no change between like cases. Against 36 measured valence offsets at insulators, HSE06 was 0.73 eV off on average (36% of their size), mostly too low. That missed our marks, but beat predicting no change between like cases. HSE06's isotropic hyperfine couplings were a median of 22% from 9 measured ones. That missed our marks, but beat predicting no change between like cases."], "members": [{"member": "2 F", "note": "At mid-gap HSE06 has the charge +2 when bare, and 0 with the passivant. Bare: In r²SCAN charge +2 lies 0.45 eV lower, by its relaxation alone, once the defect has moved to a site nearby, which isn't counted here. Bare: In HSE06 these atoms have left their sites in the clean stack, by up to 1.5 Å: in charge +2, +1 and 0, Al148. The energies and levels of such a charge include that rearrangement. Bare: In HSE06's charge +2 the stack has rebonded well beyond the defect, and an atom over 5 Å away has moved by over 1 Å. Its energy and levels include that rearrangement. With the passivant: In HSE06 these atoms have left their sites in the clean stack, by up to 1.6 Å: in charge 0, Al148. The energies and levels of such a charge include that rearrangement.", "HSE06": 7.3, "HISS": 7.48, "r²SCAN": 8.56}, {"member": "2 H", "note": "At mid-gap HSE06 has the charge +2 when bare, and +4 with the passivant. In HSE06's charge +4 the passivant has left the vacancy's neighbours, and bonds only to O197 and O267. The vacancy has itself moved or spread, so that charge's energies and levels include a rearrangement, which the bare defect's may lack. Bare: In r²SCAN charge +2 lies 0.45 eV lower, by its relaxation alone, once the defect has moved to a site nearby, which isn't counted here. Bare: In HSE06 these atoms have left their sites in the clean stack, by up to 1.5 Å: in charge +2, +1 and 0, Al148. The energies and levels of such a charge include that rearrangement. Bare: In HSE06's charge +2 the stack has rebonded well beyond the defect, and an atom over 5 Å away has moved by over 1 Å. Its energy and levels include that rearrangement. With the passivant: In HSE06's charge +4 every held start rebonded, so that the defect left the site at which it was made, or spread into the glass. A level to a charge that stayed includes that rearrangement, which needn't be undone when the carrier returns. With the passivant: In HSE06 these atoms have left their sites in the clean stack, by up to 1.8 Å: in charge +2, Al148. The energies and levels of such a charge include that rearrangement.", "HSE06": 6.69, "HISS": 6.71, "r²SCAN": 6.13}, {"member": "F", "note": "At mid-gap HSE06 has the charge +2 when bare, and +1 with the passivant. Bare: In r²SCAN charge +2 lies 0.45 eV lower, by its relaxation alone, once the defect has moved to a site nearby, which isn't counted here. Bare: In HSE06 these atoms have left their sites in the clean stack, by up to 1.5 Å: in charge +2, +1 and 0, Al148. The energies and levels of such a charge include that rearrangement. Bare: In HSE06's charge +2 the stack has rebonded well beyond the defect, and an atom over 5 Å away has moved by over 1 Å. Its energy and levels include that rearrangement. With the passivant: In HSE06 these atoms have left their sites in the clean stack, by up to 1.6 Å: in charge +1, Al148. The energies and levels of such a charge include that rearrangement."}, {"member": "H", "note": "At mid-gap HSE06 has the charge +2 when bare, and +3 with the passivant. In HSE06's charge +3 the passivant has left the vacancy's neighbours, and bonds only to O197. That charge's energies and levels are those of the open vacancy with the passivant beside it. In HSE06's charge +2 the passivant has left the vacancy's neighbours, and bonds only to O80. That charge's energies and levels are those of the open vacancy with the passivant beside it. Bare: In r²SCAN charge +2 lies 0.45 eV lower, by its relaxation alone, once the defect has moved to a site nearby, which isn't counted here. Bare: In HSE06 these atoms have left their sites in the clean stack, by up to 1.5 Å: in charge +2, +1 and 0, Al148. The energies and levels of such a charge include that rearrangement. Bare: In HSE06's charge +2 the stack has rebonded well beyond the defect, and an atom over 5 Å away has moved by over 1 Å. Its energy and levels include that rearrangement. With the passivant: In r²SCAN charge +3 lies 0.24 eV lower, by its relaxation alone, once the defect has moved to a site nearby, which isn't counted here. With the passivant: In HSE06 these atoms have left their sites in the clean stack, by up to 1.7 Å: in charge +3, +2 and +1, Al148. The energies and levels of such a charge include that rearrangement. With the passivant: In HSE06's charge +3 the stack has rebonded well beyond the defect, and an atom over 5 Å away has moved by over 1 Å. Its energy and levels include that rearrangement."}, {"member": "N", "note": "At mid-gap HSE06 has the charge +2 when bare, and +4 with the passivant. In HSE06's charge +3 the passivated vacancy has moved or spread, by the test that the bare one has. Such a charge's energies and levels include that rearrangement. Bare: In r²SCAN charge +2 lies 0.50 eV lower, by its relaxation alone, once the defect has moved to a site nearby, which isn't counted here. Bare: In HSE06 these atoms have left their sites in the clean stack, by up to 1.5 Å: in charge +2, +1 and 0, Al148. The energies and levels of such a charge include that rearrangement. Bare: In HSE06's charge +2 the stack has rebonded well beyond the defect, and an atom over 5 Å away has moved by over 1 Å. Its energy and levels include that rearrangement. With the passivant: In HSE06 these atoms have left their sites in the clean stack, by up to 2.4 Å: in charge +5 and +4, In28, Zn48 and Al148; in charge +3, N271, In28, Zn48, O94 and Al148; in charge +2, Zn48 and Al148; in charge +1, Zn48, O94 and Al148. The energies and levels of such a charge include that rearrangement. With the passivant: In charge +1 the atoms ended in different forms in HSE06 and r²SCAN, so part of their difference is one of structure. With the passivant: In HSE06's charge +5, +4, +3, +2 and +1 the stack has rebonded well beyond the defect, and an atom over 5 Å away has moved by over 1 Å. Its energy and levels include that rearrangement. With the passivant: In HSE06 the far atoms' potential fits the model of charge +5 poorly, so its correction is less sure.", "HISS": 2.84, "r²SCAN": 2.6}]}, {"quantity": "the energy that passivation takes up, in eV, with atoms exchanged with their elements and the Fermi level at mid-gap in amorphous In₃GaZn₂O₈"}, {"quantity": "the level +4/+2 with the passivant, in eV over the valence edge of amorphous In₃GaZn₂O₈", "methods_and_checks": ["Plane-wave PAW DFT, with waves that fade out about a cutoff of 510 eV and end at 561, the one k-point (¼, ¼, ¼) and 0.01 eV of Gaussian smearing. The meta-GGA r²SCAN and the screened hybrid HSE06 each relaxed all the atoms, at a fixed lattice. The learned potential PET-MAD proposed the forms. Each defect is in its lowest held charge, and a group such as OH is whole unless a note says otherwise. A layer's band edges are calculated apart, in the same functional on a k-mesh, and lined up by the potential at its inner atoms. They are the bulk material's, and lack a thin layer's confinement, though a monolayer's are those of the lone sheet. A crystal's have r²SCAN's shift from spin–orbit coupling, which nothing else has, and a glass's lie in the tails of its bands. Against 10 measured activation energies of H₂'s reaction with dangling bonds and of the H's loss, with zero-point terms, HSE06 was 0.35 eV off on average (16% of their size). That missed our marks, but beat predicting no change between like cases. The others' mean misses were: HISS 0.36 eV (17%), r²SCAN 0.39 eV (18%). At the Si and Ge of a channel, its barriers counted from H₂ in the gas were on average 0.33 eV too low (21%), and its energies to free an H atom 0.48 eV too high (18%). Some of the measured barriers count from H₂ dissolved in the oxide, which could move that first error by 0.1 eV (6%) either way. Those are all in Si, SiGe, SiC or SiO₂, and no other material's, passivant's or step's energy was checked. r²SCAN's anharmonic X–H stretches were on average 2.6% from 12 measured ones, some of them on free surfaces. That failed our check, as it did no better between like cases than predicting no change. Against 10 measured levels of dangling bonds at Si and SiC under SiO₂, HSE06 was 0.58 eV off on average (28% of the gap). That failed our check, as it did no better between like cases than predicting no change. On Si its +1/0 levels were on average 0.31 eV too low (28%), and its 0/−1 levels 0.13 eV too high (12%). On SiC those of a C adatom over a second-layer C, which may not be the measured centre, were 2.01 eV too high (62%). Against 46 measured levels of main-group defects in bulk crystals, placed in the middle of such stacks' channels, HSE06 gave a value for 43, and was 0.13 eV off on average (7% of the gap). That missed our marks, but beat predicting no change between like cases. Against 24 measured levels of transition metals placed likewise, HSE06 was 0.18 eV off on average (13% of the gap). That passed our check. Against 9 measured levels in insulators, which are less surely assigned, HSE06 gave a value for 7, and was 0.54 eV off on average (8% of the insulator's calculated gap), mostly too low. That missed our marks, but beat predicting no change between like cases. Against 36 measured valence offsets at insulators, HSE06 was 0.73 eV off on average (36% of their size), mostly too low. That missed our marks, but beat predicting no change between like cases. HSE06's isotropic hyperfine couplings were a median of 22% from 9 measured ones. That missed our marks, but beat predicting no change between like cases."], "members": [{"member": "2 H", "note": "In HSE06's charge +4 the passivant has left the vacancy's neighbours, and bonds only to O197 and O267. The vacancy has itself moved or spread, so that charge's energies and levels include a rearrangement, which the bare defect's may lack. Bare: In r²SCAN charge +2 lies 0.45 eV lower, by its relaxation alone, once the defect has moved to a site nearby, which isn't counted here. Bare: In HSE06 these atoms have left their sites in the clean stack, by up to 1.5 Å: in charge +2, +1 and 0, Al148. The energies and levels of such a charge include that rearrangement. Bare: In HSE06's charge +2 the stack has rebonded well beyond the defect, and an atom over 5 Å away has moved by over 1 Å. Its energy and levels include that rearrangement. With the passivant: In HSE06's charge +4 every held start rebonded, so that the defect left the site at which it was made, or spread into the glass. A level to a charge that stayed includes that rearrangement, which needn't be undone when the carrier returns. With the passivant: In HSE06 these atoms have left their sites in the clean stack, by up to 1.8 Å: in charge +2, Al148. The energies and levels of such a charge include that rearrangement.", "HSE06": 2.03, "HISS": 2.44, "TASK": 1.22}, {"member": "N", "note": "In HSE06's charge +3 the passivated vacancy has moved or spread, by the test that the bare one has. Such a charge's energies and levels include that rearrangement. Bare: In r²SCAN charge +2 lies 0.50 eV lower, by its relaxation alone, once the defect has moved to a site nearby, which isn't counted here. Bare: In HSE06 these atoms have left their sites in the clean stack, by up to 1.5 Å: in charge +2, +1 and 0, Al148. The energies and levels of such a charge include that rearrangement. Bare: In HSE06's charge +2 the stack has rebonded well beyond the defect, and an atom over 5 Å away has moved by over 1 Å. Its energy and levels include that rearrangement. With the passivant: In HSE06 these atoms have left their sites in the clean stack, by up to 2.4 Å: in charge +5 and +4, In28, Zn48 and Al148; in charge +3, N271, In28, Zn48, O94 and Al148; in charge +2, Zn48 and Al148; in charge +1, Zn48, O94 and Al148. The energies and levels of such a charge include that rearrangement. With the passivant: In charge +1 the atoms ended in different forms in HSE06 and r²SCAN, so part of their difference is one of structure. With the passivant: In HSE06's charge +5, +4, +3, +2 and +1 the stack has rebonded well beyond the defect, and an atom over 5 Å away has moved by over 1 Å. Its energy and levels include that rearrangement. With the passivant: In HSE06 the far atoms' potential fits the model of charge +5 poorly, so its correction is less sure."}]}, {"quantity": "the level +3/+2 with the passivant, in eV over the valence edge of amorphous In₃GaZn₂O₈", "methods_and_checks": ["Plane-wave PAW DFT, with waves that fade out about a cutoff of 510 eV and end at 561, the one k-point (¼, ¼, ¼) and 0.01 eV of Gaussian smearing. The meta-GGA r²SCAN and the screened hybrid HSE06 each relaxed all the atoms, at a fixed lattice. The learned potential PET-MAD proposed the forms. Each defect is in its lowest held charge, and a group such as OH is whole unless a note says otherwise. A layer's band edges are calculated apart, in the same functional on a k-mesh, and lined up by the potential at its inner atoms. They are the bulk material's, and lack a thin layer's confinement, though a monolayer's are those of the lone sheet. A crystal's have r²SCAN's shift from spin–orbit coupling, which nothing else has, and a glass's lie in the tails of its bands. Against 10 measured activation energies of H₂'s reaction with dangling bonds and of the H's loss, with zero-point terms, HSE06 was 0.35 eV off on average (16% of their size). That missed our marks, but beat predicting no change between like cases. The others' mean misses were: HISS 0.36 eV (17%), r²SCAN 0.39 eV (18%). At the Si and Ge of a channel, its barriers counted from H₂ in the gas were on average 0.33 eV too low (21%), and its energies to free an H atom 0.48 eV too high (18%). Some of the measured barriers count from H₂ dissolved in the oxide, which could move that first error by 0.1 eV (6%) either way. Those are all in Si, SiGe, SiC or SiO₂, and no other material's, passivant's or step's energy was checked. r²SCAN's anharmonic X–H stretches were on average 2.6% from 12 measured ones, some of them on free surfaces. That failed our check, as it did no better between like cases than predicting no change. Against 10 measured levels of dangling bonds at Si and SiC under SiO₂, HSE06 was 0.58 eV off on average (28% of the gap). That failed our check, as it did no better between like cases than predicting no change. On Si its +1/0 levels were on average 0.31 eV too low (28%), and its 0/−1 levels 0.13 eV too high (12%). On SiC those of a C adatom over a second-layer C, which may not be the measured centre, were 2.01 eV too high (62%). Against 46 measured levels of main-group defects in bulk crystals, placed in the middle of such stacks' channels, HSE06 gave a value for 43, and was 0.13 eV off on average (7% of the gap). That missed our marks, but beat predicting no change between like cases. Against 24 measured levels of transition metals placed likewise, HSE06 was 0.18 eV off on average (13% of the gap). That passed our check. Against 9 measured levels in insulators, which are less surely assigned, HSE06 gave a value for 7, and was 0.54 eV off on average (8% of the insulator's calculated gap), mostly too low. That missed our marks, but beat predicting no change between like cases. Against 36 measured valence offsets at insulators, HSE06 was 0.73 eV off on average (36% of their size), mostly too low. That missed our marks, but beat predicting no change between like cases. HSE06's isotropic hyperfine couplings were a median of 22% from 9 measured ones. That missed our marks, but beat predicting no change between like cases."], "members": [{"member": "H", "note": "In HSE06 these two charges are never the lowest together. In HSE06's charge +3 the passivant has left the vacancy's neighbours, and bonds only to O197. That charge's energies and levels are those of the open vacancy with the passivant beside it. In HSE06's charge +2 the passivant has left the vacancy's neighbours, and bonds only to O80. That charge's energies and levels are those of the open vacancy with the passivant beside it. Bare: In r²SCAN charge +2 lies 0.45 eV lower, by its relaxation alone, once the defect has moved to a site nearby, which isn't counted here. Bare: In HSE06 these atoms have left their sites in the clean stack, by up to 1.5 Å: in charge +2, +1 and 0, Al148. The energies and levels of such a charge include that rearrangement. Bare: In HSE06's charge +2 the stack has rebonded well beyond the defect, and an atom over 5 Å away has moved by over 1 Å. Its energy and levels include that rearrangement. With the passivant: In r²SCAN charge +3 lies 0.24 eV lower, by its relaxation alone, once the defect has moved to a site nearby, which isn't counted here. With the passivant: In HSE06 these atoms have left their sites in the clean stack, by up to 1.7 Å: in charge +3, +2 and +1, Al148. The energies and levels of such a charge include that rearrangement. With the passivant: In HSE06's charge +3 the stack has rebonded well beyond the defect, and an atom over 5 Å away has moved by over 1 Å. Its energy and levels include that rearrangement."}, {"member": "N", "note": "In HSE06 these two charges are never the lowest together. In HSE06's charge +3 the passivated vacancy has moved or spread, by the test that the bare one has. Such a charge's energies and levels include that rearrangement. Bare: In r²SCAN charge +2 lies 0.50 eV lower, by its relaxation alone, once the defect has moved to a site nearby, which isn't counted here. Bare: In HSE06 these atoms have left their sites in the clean stack, by up to 1.5 Å: in charge +2, +1 and 0, Al148. The energies and levels of such a charge include that rearrangement. Bare: In HSE06's charge +2 the stack has rebonded well beyond the defect, and an atom over 5 Å away has moved by over 1 Å. Its energy and levels include that rearrangement. With the passivant: In HSE06 these atoms have left their sites in the clean stack, by up to 2.4 Å: in charge +5 and +4, In28, Zn48 and Al148; in charge +3, N271, In28, Zn48, O94 and Al148; in charge +2, Zn48 and Al148; in charge +1, Zn48, O94 and Al148. The energies and levels of such a charge include that rearrangement. With the passivant: In charge +1 the atoms ended in different forms in HSE06 and r²SCAN, so part of their difference is one of structure. With the passivant: In HSE06's charge +5, +4, +3, +2 and +1 the stack has rebonded well beyond the defect, and an atom over 5 Å away has moved by over 1 Å. Its energy and levels include that rearrangement. With the passivant: In HSE06 the far atoms' potential fits the model of charge +5 poorly, so its correction is less sure.", "HSE06": 0.75, "HISS": 1.22, "TASK": 0.25, "r²SCAN": 0.11}]}, {"quantity": "the level +2/+1 with the passivant, in eV over the valence edge of amorphous In₃GaZn₂O₈", "methods_and_checks": ["Plane-wave PAW DFT, with waves that fade out about a cutoff of 510 eV and end at 561, the one k-point (¼, ¼, ¼) and 0.01 eV of Gaussian smearing. The meta-GGA r²SCAN and the screened hybrid HSE06 each relaxed all the atoms, at a fixed lattice. The learned potential PET-MAD proposed the forms. Each defect is in its lowest held charge, and a group such as OH is whole unless a note says otherwise. A layer's band edges are calculated apart, in the same functional on a k-mesh, and lined up by the potential at its inner atoms. They are the bulk material's, and lack a thin layer's confinement, though a monolayer's are those of the lone sheet. A crystal's have r²SCAN's shift from spin–orbit coupling, which nothing else has, and a glass's lie in the tails of its bands. Against 10 measured activation energies of H₂'s reaction with dangling bonds and of the H's loss, with zero-point terms, HSE06 was 0.35 eV off on average (16% of their size). That missed our marks, but beat predicting no change between like cases. The others' mean misses were: HISS 0.36 eV (17%), r²SCAN 0.39 eV (18%). At the Si and Ge of a channel, its barriers counted from H₂ in the gas were on average 0.33 eV too low (21%), and its energies to free an H atom 0.48 eV too high (18%). Some of the measured barriers count from H₂ dissolved in the oxide, which could move that first error by 0.1 eV (6%) either way. Those are all in Si, SiGe, SiC or SiO₂, and no other material's, passivant's or step's energy was checked. r²SCAN's anharmonic X–H stretches were on average 2.6% from 12 measured ones, some of them on free surfaces. That failed our check, as it did no better between like cases than predicting no change. Against 10 measured levels of dangling bonds at Si and SiC under SiO₂, HSE06 was 0.58 eV off on average (28% of the gap). That failed our check, as it did no better between like cases than predicting no change. On Si its +1/0 levels were on average 0.31 eV too low (28%), and its 0/−1 levels 0.13 eV too high (12%). On SiC those of a C adatom over a second-layer C, which may not be the measured centre, were 2.01 eV too high (62%). Against 46 measured levels of main-group defects in bulk crystals, placed in the middle of such stacks' channels, HSE06 gave a value for 43, and was 0.13 eV off on average (7% of the gap). That missed our marks, but beat predicting no change between like cases. Against 24 measured levels of transition metals placed likewise, HSE06 was 0.18 eV off on average (13% of the gap). That passed our check. Against 9 measured levels in insulators, which are less surely assigned, HSE06 gave a value for 7, and was 0.54 eV off on average (8% of the insulator's calculated gap), mostly too low. That missed our marks, but beat predicting no change between like cases. Against 36 measured valence offsets at insulators, HSE06 was 0.73 eV off on average (36% of their size), mostly too low. That missed our marks, but beat predicting no change between like cases. HSE06's isotropic hyperfine couplings were a median of 22% from 9 measured ones. That missed our marks, but beat predicting no change between like cases."], "members": [{"member": "H", "note": "In HSE06 these two charges are never the lowest together. In HSE06's charge +3 the passivant has left the vacancy's neighbours, and bonds only to O197. That charge's energies and levels are those of the open vacancy with the passivant beside it. In HSE06's charge +2 the passivant has left the vacancy's neighbours, and bonds only to O80. That charge's energies and levels are those of the open vacancy with the passivant beside it. Bare: In r²SCAN charge +2 lies 0.45 eV lower, by its relaxation alone, once the defect has moved to a site nearby, which isn't counted here. Bare: In HSE06 these atoms have left their sites in the clean stack, by up to 1.5 Å: in charge +2, +1 and 0, Al148. The energies and levels of such a charge include that rearrangement. Bare: In HSE06's charge +2 the stack has rebonded well beyond the defect, and an atom over 5 Å away has moved by over 1 Å. Its energy and levels include that rearrangement. With the passivant: In r²SCAN charge +3 lies 0.24 eV lower, by its relaxation alone, once the defect has moved to a site nearby, which isn't counted here. With the passivant: In HSE06 these atoms have left their sites in the clean stack, by up to 1.7 Å: in charge +3, +2 and +1, Al148. The energies and levels of such a charge include that rearrangement. With the passivant: In HSE06's charge +3 the stack has rebonded well beyond the defect, and an atom over 5 Å away has moved by over 1 Å. Its energy and levels include that rearrangement.", "HSE06": 1.44, "HISS": 1.84, "TASK": 0.15, "r²SCAN": 0.5}, {"member": "N", "note": "In HSE06 these two charges are never the lowest together. In HSE06's charge +3 the passivated vacancy has moved or spread, by the test that the bare one has. Such a charge's energies and levels include that rearrangement. Bare: In r²SCAN charge +2 lies 0.50 eV lower, by its relaxation alone, once the defect has moved to a site nearby, which isn't counted here. Bare: In HSE06 these atoms have left their sites in the clean stack, by up to 1.5 Å: in charge +2, +1 and 0, Al148. The energies and levels of such a charge include that rearrangement. Bare: In HSE06's charge +2 the stack has rebonded well beyond the defect, and an atom over 5 Å away has moved by over 1 Å. Its energy and levels include that rearrangement. With the passivant: In HSE06 these atoms have left their sites in the clean stack, by up to 2.4 Å: in charge +5 and +4, In28, Zn48 and Al148; in charge +3, N271, In28, Zn48, O94 and Al148; in charge +2, Zn48 and Al148; in charge +1, Zn48, O94 and Al148. The energies and levels of such a charge include that rearrangement. With the passivant: In charge +1 the atoms ended in different forms in HSE06 and r²SCAN, so part of their difference is one of structure. With the passivant: In HSE06's charge +5, +4, +3, +2 and +1 the stack has rebonded well beyond the defect, and an atom over 5 Å away has moved by over 1 Å. Its energy and levels include that rearrangement. With the passivant: In HSE06 the far atoms' potential fits the model of charge +5 poorly, so its correction is less sure.", "r²SCAN": 1.45}]}]}